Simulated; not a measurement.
{"formula": "Li6CoCl8", "space_group": "Fm-3m", "property": "orbital make-up of the electronic states", "method": {"name": "r²SCAN+U (U = 2.3 eV on Co), with Löwdin's projections of the states", "program": "our DFT code", "known_error": "In our tests on eleven compounds of Cr to Ni, VASP's U, which acts on other orbitals than our DFT code's, gave the d states 1 to 9 points more of the valence edge, in one made the lowest empty state another band's, and moved the d states' centre up by up to 0.4 eV and the anion's p down by up to 0.6 in the five where those were compared, while another choice of orbitals often changes a share by 10 to 60% of itself."}, "notes": ["Our DFT code projects the states on free atoms' orbitals, made orthogonal by Löwdin's method, and our own script averages over energy, so counts and shares are approximate.", "A shell's centre is the mean energy of the middle 80% of its filled states, over all its element's atoms, and its marks are the means around their 10% and 90% points. Its count includes its share of the bonds, so a formally empty shell has one too.", "Energies are from the valence-band top, and states are counted down to −12 eV, or −17 for Cl 3p. A shell may have gaps between its marks, so its centre is a mean and needn't be a level. Weight in a distant band can pull a mark far out, and the centre too.", "The U lowers the filled states of the shell that it acts on and raises the empty ones, so these figures depend on its size.", "The shares of the highest filled and the lowest empty state are means over any states that are degenerate with them. Those within 0.3 eV can differ, since a flatter band nearby can outweigh that state.", "The rest of the states lies in shells that aren't named, such as most elements' outer s, or in no orbital, as between the atoms. Most metals' empty p shells aren't projected on, so their neighbours' counts and shares take in part of that weight.", "The remaining notes are on the crystal's structure and ground state.", "In our tests on five chlorides and bromides, the gap in r²SCAN with a U was up to 1.5 eV too narrow.", "r²SCAN+U can choose the wrong magnetic order, or give one to a crystal that really has none."], "caution": "The crystal's structure or ground state is in some doubt; see the notes after the results.", "structure": {"cell": {"a": 10.231}, "sites": [["Li", "24d", 0, 0.25, 0.25], ["Co", "4a", 0, 0, 0], ["Cl", "8c", 0.25, 0.25, 0.25], ["Cl", "24e", 0.2402, 0, 0]], "relaxed_in": "r²SCAN+U (U = 2.3 eV on Co)", "starting_structure": "a measured one from the Crystallography Open Database"}, "values": {"filled_shells": {"Co 3d": {"electrons_per_atom": 7.2, "centre_eV": -2.78, "lower_mark_eV": -4.5, "upper_mark_eV": -0.4}, "Cl 3p": {"electrons_per_atom": 5.7, "centre_eV": -1.9, "lower_mark_eV": -3.4, "upper_mark_eV": -0.8}}, "shares_within_0.3_eV_of_the_valence_band_top_percent": {"Cl 3p": 80, "Co 3d": 20, "the rest": 1}, "shares_within_0.3_eV_of_the_conduction_band_bottom_percent": {"Co 3d": 95, "Cl 3p": 3, "the rest": 2}, "shares_of_the_highest_filled_state_percent": {"Cl 3p": 82, "Co 3d": 17, "the rest": 1}, "shares_of_the_lowest_empty_state_percent": {"Co 3d": 95, "Cl 3p": 3, "the rest": 2}}, "ground_state": {"method": "r²SCAN+U", "program": "our DFT code", "energy_above_hull_meV_per_atom": 0, "magnetic_order": "antiferromagnetic"}, "notes_on_the_results": {"notes": ["The remaining notes are on the crystal's structure and ground state.", "The spins lie 7.2 Å or more apart and hardly couple, so they would be paramagnetic at all but the lowest temperatures.", "The electrons with a U may settle in several states, and this is the lowest that a search found in this cell."]}, "run_times": {"this_property": ["Our DFT code, r²SCAN+U single point with density of states (30 atoms, 48 k-points, 384-point k-mesh for the density of states, spin-polarised): 2.7 min on 16 vCPUs (AMD EPYC)."]}}